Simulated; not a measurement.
{"formula": "Ge5Si11", "space_group": "Cm", "property": "point defect", "of": {"defect": "Ga on Ge's site", "site": ["Ge", "2a", 0.8702, 0, 0.0582]}, "method": {"name": "HSE06 supercell at one k-point, with the atoms held where r²SCAN left them after a search in PBEsol, and corrected for its size", "program": "VASP 6.6.1, with our DFT code for the band gap and the permittivities, and pydefect 0.10.1 for the correction"}, "notes": ["Only the nearest neighbours are listed, so longer bonds may be left out."], "caution": "Some of these results are doubtful; see the notes after them.", "values": {"host_band_gap_eV": 1.05, "stable_charges": [0, -1], "transition_levels": [{"charges": "0/-1", "above_valence_band_eV": null, "below_conduction_band_eV": null}]}, "structure": {"cell": {"a": 27.809, "b": 3.895, "c": 13.492, "beta": 113.83}, "sites": [["Ge", "2a", 0, 0, 0], ["Ge", "2a", 0.028, 0, 0.3565], ["Ge", "2a", 0.1241, 0, 0.4375], ["Ge", "2a", 0.4036, 0, 0.1725], ["Ge", "2a", 0.528, 0, 0.6073], ["Ge", "2a", 0.6534, 0, 0.0443], ["Ge", "2a", 0.7478, 0, 0.6263], ["Ge", "2a", 0.7795, 0, 0.4808], ["Ge", "2a", 0.8702, 0, 0.0582], ["Ge", "2a", 0.9038, 0, 0.9169], ["Si", "2a", 0.0295, 0, 0.8557], ["Si", "2a", 0.1222, 0, 0.9321], ["Si", "2a", 0.1537, 0, 0.7935], ["Si", "2a", 0.1549, 0, 0.2944], ["Si", "2a", 0.2475, 0, 0.3697], ["Si", "2a", 0.2467, 0, 0.8731], ["Si", "2a", 0.279, 0, 0.2312], ["Si", "2a", 0.2797, 0, 0.7366], ["Si", "2a", 0.372, 0, 0.3137], ["Si", "2a", 0.3721, 0, 0.8071], ["Si", "2a", 0.4039, 0, 0.6694], ["Si", "2a", 0.497, 0, 0.7498], ["Si", "2a", 0.4976, 0, 0.2463], ["Si", "2a", 0.5304, 0, 0.1109], ["Si", "2a", 0.623, 0, 0.1881], ["Si", "2a", 0.6228, 0, 0.6863], ["Si", "2a", 0.6539, 0, 0.5482], ["Si", "2a", 0.7482, 0, 0.1236], ["Si", "2a", 0.7762, 0, 0.9805], ["Si", "2a", 0.8741, 0, 0.5619], ["Si", "2a", 0.9033, 0, 0.4206], ["Si", "2a", 0.9959, 0, 0.4966]], "relaxed_in": "r²SCAN", "starting_structure": "a calculated one from the Open Quantum Materials Database"}, "ground_state": {"method": "r²SCAN", "program": "our DFT code", "energy_above_hull_meV_per_atom": 7, "magnetic_order": "none"}, "notes_on_the_results": {"notes": ["Charges from +1 to −1 were calculated, in a supercell of 96 atoms whose images lie 11.7 Å apart. There, at one mean-value k-point, away from Γ, VASP relaxed ten defect structures with PBEsol, and then, with r²SCAN, the best at each charge that the defect held. A relaxation stops, often at its first step in the second functional, once it is predicted to gain under 4 meV more in the first or 8 meV in the second, and that gain is counted. One that runs out of steps may have up to 50 meV left. The size correction (after Kumagai and Oba) uses a static permittivity of 12.6 to 12.7 by axis. Of three sites it is on the one that is lowest at a charge of −1, by 0.06 and 0.09 eV in PBEsol. Its other charges were started only there, and on another site its levels may differ. Of the ten sites that Ge has, only three were calculated.", "VASP then ran HSE06 on two of the defect's structures and on the perfect cell, with the atoms held. Those are the states that were stable in r²SCAN or might become so, and the hybrid hasn't tested any other charge. The valence-band top is the perfect cell's highest level, moved by r²SCAN's step from its k-point to the true top, and the gap of 1.0 eV is HSE06's by our DFT code.", "A carrier is widely spread in the hybrid. In so small a cell its exchange with itself and the size correction then make its level too deep, so that isn't settled. In our tests such acceptors came out 0.15 to 0.35 eV deeper than measured.", "As the Fermi level rises through the gap, the defect's charge goes from 0 to −1. (0/−1) isn't settled, and came out 0.12 eV above the valence-band top and 0.93 eV below the conduction-band bottom. No positive state was found to be stable in the gap.", "Counting from the valence-band top, the study from r²SCAN's energies, in the same gap, has (0/−1) shallow, about 0.023 eV from the valence-band top by a hydrogen-like model.", "At a charge of −1, it has 1 Si at 2.38 Å and 3 Ge at 2.41 Å, where Ge had 1 Si at 2.39 Å and 3 Ge at 2.43 Å. At a charge of 0, with one unpaired electron and 32% of the atoms' spin on six Ge and one Ga, it has 1 Si at 2.37 Å and 3 Ge at 2.42 Å, where Ge had 1 Si at 2.39 Å and 3 Ge at 2.43 Å.", "At a charge of 0 a carrier has a wide orbital, which in so small a cell gains up to 0.07 eV too much by exchange with itself, so it may be bound that much less.", "The remaining notes are on the crystal's structure and ground state.", "At its size, the gap in r²SCAN is typically 20 to 40% too narrow, by our tests, and can be under half the real one."], "on_the_method": {"known_error": "Only two deep acceptors' levels were checked, which were 0.06 and 0.13 eV deeper than measured."}}, "run_times": {"this_property": ["Our DFT code, r²SCAN single point (32 atoms, 20 k-points): 22 s on 4 vCPUs (AMD EPYC).", "Our DFT code, HSE06 single point with band energies (32 atoms, 20 k-points, bands at 3 k-points): 5.2 min on 32 vCPUs (AMD EPYC).", "Our DFT code, r²SCAN single point with band energies (32 atoms, 48 k-points, bands at 4 k-points): 17 s on 16 vCPUs (AMD EPYC).", "Our DFT code, r²SCAN DFPT Γ-point phonons, permittivity and Born charges with their ground state (32 atoms, 80 k-points, further k-points of its own for the field's response): 23 min on 16 vCPUs (AMD EPYC).", "pydefect, finite-size charge corrections, 10 runs: 2 to 4 s each on 4 vCPUs (AMD EPYC), summing to 29 s.", "Its runs, timed or not, include those on the perfect crystal, and the semilocal search for the defect's structures."]}}